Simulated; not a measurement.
{"formula": "SrMnO3", "space_group": "Pm-3m", "property": "infrared spectrum", "method": {"name": "r²SCAN+U (U = 1.7 eV on Mn), from the harmonic vibrations at Γ and the Born charges, with those charges from Berry phases, and with the electronic permittivity in HSE06", "program": "dft", "known_error": "In our tests of r²SCAN on 200 measured infrared and Raman lines of 41 crystals, half of the frequencies were within 1.6% and nine in ten within 7%, soft ones worst, but no intensity was compared with a measurement; none of those tests was on a magnet."}, "notes": ["In our tests HSE06's electronic permittivity was 5% below the measured one in MnO, and 7 to 25% below PBEsol+U's in four oxides.", "By symmetry, the optical modes are 3T1u, seen in infrared spectra alone; and T2u, seen in neither.", "Only a few kinds of bond are examined in naming a mode's motion, so it may also stretch others.", "The lines are at their harmonic, transverse frequencies. Stability away from Γ wasn't calculated. Intensities are areas, averaged over directions and for a mole of the formula as it's written. A relative one has the largest as 100, and is null where symmetry forbids the line. Only the main shares of the kinetic energy are given.", "The remaining notes are on the crystal's structure and ground state.", "In our tests on oxides, the gap in r²SCAN with a U missed measured ones by 0.5 eV on average, and was about as often too wide as too narrow.", "r²SCAN+U can choose the wrong magnetic order, or give one to a crystal that really has none."], "structure": {"cell": {"a": 3.798}, "sites": [["Sr", "1a", 0, 0, 0], ["Mn", "1b", 0.5, 0.5, 0.5], ["O", "3c", 0, 0.5, 0.5]], "relaxed_in": "r²SCAN+U (U = 1.7 eV on Mn)", "starting_structure": "a calculated one from the Materials Project"}, "values": {"infrared_active_lines": 3, "strongest_line_cm-1": 191, "its_intensity_km_per_mol": 6784, "total_intensity_km_per_mol": 12494, "highest_polar_longitudinal_frequency_cm-1": 795, "lines": [{"frequency_cm-1": 181, "symmetry": "T1u", "relative_intensity": 41, "raman_active": false, "kinetic_energy": "O 48%, Sr 47%"}, {"frequency_cm-1": 191, "symmetry": "T1u", "relative_intensity": 100, "raman_active": false, "kinetic_energy": "Mn 67%, O 26%", "motion": "stretches Mn–O"}, {"frequency_cm-1": 281, "symmetry": "T2u", "relative_intensity": null, "raman_active": false, "kinetic_energy": "O 100%"}, {"frequency_cm-1": 500, "symmetry": "T1u", "relative_intensity": 44, "raman_active": false, "kinetic_energy": "O 100%", "motion": "stretches Mn–O"}]}, "ground_state": {"method": "r²SCAN+U", "program": "dft", "energy_above_hull_meV_per_atom": 40, "magnetic_order": "antiferromagnetic"}, "notes_on_the_results": {"notes": ["The Born charges, as means over directions and each element's atoms, are 2.54 for Sr, 7.55 for Mn and −3.36 for O. A line's dipole needn't follow from the mean Born charges, since their principal values run from −6.69 to −1.70 for O. A flat surface's strongest phonon polariton, at which the permittivity is −1, lies at 756 cm⁻¹.", "The remaining notes are on the crystal's structure and ground state.", "The crystal lies 40 meV per atom above another structure of this formula, one from the Materials Project in space group C222_1."]}, "run_times": {"this_property": ["r²SCAN+U finite-difference Γ-point phonons with their ground state (10 atoms, 6×6×6 k-mesh, spin-polarised): 30 s on 16 vCPUs (AMD EPYC).", "r²SCAN+U single point with Berry-phase polarisation, 4 runs (10 atoms, 7×7×7 k-mesh, spin-polarised): 5 to 18 s each on 4 vCPUs (AMD EPYC), summing to 46 s.", "r²SCAN+U single point with Berry-phase polarisation (10 atoms, 7×7×7 k-mesh, spin-polarised): 13 s on 16 vCPUs (AMD EPYC).", "HSE06 single point (10 atoms, 4×4×4 k-mesh, spin-polarised): 12 s on 16 vCPUs (AMD EPYC).", "HSE06 DFPT permittivity and Born charges with their ground state (10 atoms, 4×4×4 k-mesh, further k-points of its own for the field's response, spin-polarised): 9.0 min on 16 vCPUs (AMD EPYC).", "Together these used 2.7 vCPU-hours."]}}